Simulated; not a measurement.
{"formula": "Nb2VB4", "space_group": "Immm", "property": "electric field gradients and quadrupole couplings", "method": {"name": "r²SCAN", "program": "dft", "known_error": "In our tests on 74 crystals, 83 quadrupole couplings of various elements lay typically 10% from the measured ones, and within 25% four times in five, though small ones can be far off."}, "notes": ["The gradients are for atoms at rest. Vzz is the tensor's principal value of largest size. A coupling is the size of eQVzz/h, for the isotope's tabulated quadrupole moment Q (Stone, IAEA, INDC(NDS)-0833, 2021). A site's number counts its element's sites in the structure's order."], "caution": "Some of these results are doubtful; see the notes after them.", "structure": {"cell": {"a": 3.091, "b": 3.229, "c": 13.889}, "sites": [["Nb", "4i", 0, 0, 0.1834], ["V", "2b", 0, 0.5, 0.5], ["B", "4i", 0, 0, 0.3723], ["B", "4j", 0.5, 0, 0.4385]], "relaxed_in": "r²SCAN", "starting_structure": "a calculated one from the Open Quantum Materials Database"}, "values": {"sites": {"Nb": {"Vzz_1e21_V_per_m2": -3.04, "asymmetry": 0.82, "isotope": "93Nb", "quadrupole_coupling_size_MHz": 23.6, "highest_NQR_line_MHz": 3.7}, "V": {"Vzz_1e21_V_per_m2": -3.44, "asymmetry": 0.51, "isotope": "51V", "quadrupole_coupling_size_MHz": 4.32, "highest_NQR_line_MHz": 0.902}, "B1": {"Vzz_1e21_V_per_m2": 0.26, "asymmetry": 0.18, "Vzz_axis": "along c", "isotope": "11B", "quadrupole_coupling_size_MHz": 0.251, "highest_NQR_line_MHz": 0.126}, "B2": {"Vzz_1e21_V_per_m2": -0.55, "asymmetry": 0.15, "Vzz_axis": "along c (towards a neighbouring B)", "isotope": "11B", "quadrupole_coupling_size_MHz": 0.542, "highest_NQR_line_MHz": 0.272}}}, "ground_state": {"method": "r²SCAN", "program": "dft", "energy_above_hull_meV_per_atom": 73, "magnetic_order": "none"}, "notes_on_the_results": {"notes": ["By Löwdin's projections, B1's p orbital along the axis of Vzz holds 0.88 electrons, and the two across it 0.88 each on average; B2's p orbital along the axis of Vzz holds 0.89 electrons, and the two across it 0.87 each on average. These counts move charge from anions to cations, so they compare only between sites with like neighbours, and to about 0.03 electron. In our tests an imbalance of under 0.2 electron followed the gradient poorly.", "At Nb and V, a coarser mesh of k-points may change the gradient by up to a quarter, or by 0.04 × 10²¹ V/m² where it is small.", "Where the asymmetry is near 1, Vzz's sign and axis say little."]}, "run_times": {"this_property": ["r²SCAN single point with electric field gradients, 2 runs (7 atoms): 7 s (2,700 k-points) and 10 s (5,760 k-points) on 16 vCPUs (AMD EPYC).", "r²SCAN single point (7 atoms, 1,280 k-points): 19 s on 4 vCPUs (AMD EPYC).", "Together these used 5.8 vCPU-minutes."]}}